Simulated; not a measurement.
{"material": "amorphous Hf₈₄Zr₁₆ oxide", "nominal_atomic_percent": {"Hf": 28.0, "O": 66.67, "Zr": 5.33}, "how_its_cells_were_made": "The learned potential PET-MAD-S 1.6 cooled 6 melts of about 100 atoms (starting temperature 4200 to 4400 K) at 93 to 97 K/ps, with its pressure corrected to DFT's, to 45% of their starting temperature, and then to 300 K in a few ps. VASP, in r²SCAN+rVV10 without spin, then relaxed each glass's atoms and volume at 0 K. Springs kept the hot anions from pairing. So fast a quench leaves more disorder than a real glass has, and the composition may really crystallise or unmix.", "cell": "Number 2 of 6. One cell's values scatter about the glass's.", "atoms_in_the_cell": {"Hf": 28, "O": 68, "Zr": 6}, "structure": {"method": "A learned potential's quench, last relaxed in r²SCAN+rVV10 by our DFT code.", "cubic_cell_side_angstrom": 10.725, "positions_angstrom": {"Hf": [[6.36, 6.91, 7.64], [2.43, 2.34, 7.57], [0.66, 1.92, 4.06], [0.97, 9.2, 4.15], [0.4, 10.46, 7.3], [5.89, 3.23, 6.73], [8.22, 5.63, 10.01], [2.37, 0.25, 9.95], [3.35, 10.19, 2.12], [3.83, 6.96, 3.67], [6.18, 7.43, 0.86], [8.56, 1.02, 5.75], [3.35, 5.09, 1.0], [7.97, 2.33, 9.31], [8.73, 3.29, 1.77], [0.5, 4.6, 10.04], [8.26, 5.42, 4.53], [0.44, 5.49, 2.35], [3.88, 0.85, 5.01], [5.83, 3.66, 3.26], [10.13, 3.63, 6.97], [8.47, 9.17, 8.74], [6.9, 0.25, 2.57], [3.18, 8.62, 7.57], [10.31, 0.29, 0.86], [9.02, 8.39, 1.88], [0.66, 7.86, 10.02], [3.16, 5.44, 8.39]], "O": [[10.47, 8.77, 8.29], [1.12, 4.47, 5.95], [6.55, 1.21, 6.05], [2.14, 6.11, 10.21], [2.39, 8.92, 9.44], [4.9, 0.23, 3.31], [10.28, 6.28, 9.53], [2.66, 8.59, 3.21], [6.02, 2.58, 8.77], [1.79, 6.93, 7.81], [9.16, 1.89, 0.17], [7.12, 8.83, 10.35], [1.65, 3.55, 3.51], [4.29, 6.87, 7.55], [9.74, 4.49, 3.35], [7.06, 6.65, 5.72], [4.2, 9.89, 6.16], [4.33, 1.62, 6.93], [4.6, 5.09, 4.01], [1.59, 10.25, 1.01], [6.44, 4.94, 7.63], [2.32, 0.18, 7.8], [7.05, 9.02, 6.87], [3.69, 0.89, 0.75], [4.1, 4.46, 9.89], [0.39, 0.45, 9.65], [6.23, 6.34, 9.92], [7.33, 4.8, 2.66], [1.48, 8.9, 6.19], [7.35, 2.18, 2.92], [7.25, 0.24, 8.98], [7.83, 10.43, 4.35], [6.95, 8.75, 2.44], [9.1, 10.69, 7.33], [2.28, 2.09, 5.5], [2.37, 5.93, 2.59], [4.69, 9.04, 1.01], [6.94, 3.93, 5.09], [4.67, 6.46, 1.75], [10.68, 0.1, 5.23], [9.46, 3.93, 8.96], [8.12, 6.77, 0.92], [1.45, 4.14, 8.34], [5.06, 9.0, 8.56], [2.73, 6.29, 5.27], [3.74, 4.02, 6.98], [0.41, 7.23, 4.23], [1.48, 4.17, 1.0], [8.16, 7.18, 8.52], [6.23, 1.15, 0.69], [5.22, 8.13, 4.37], [9.59, 5.48, 6.15], [2.76, 2.26, 9.57], [8.47, 10.44, 1.49], [9.77, 9.06, 10.65], [7.46, 3.78, 0.0], [0.43, 1.91, 7.38], [8.28, 2.59, 7.24], [4.58, 3.51, 1.57], [0.13, 7.19, 1.32], [4.63, 2.71, 4.66], [10.45, 9.59, 2.69], [2.2, 0.34, 3.72], [9.77, 4.73, 0.79], [8.56, 7.31, 3.72], [10.35, 1.81, 2.35], [4.53, 0.57, 9.21], [9.78, 2.56, 5.17]], "Zr": [[0.79, 6.49, 6.04], [2.94, 4.17, 4.91], [4.71, 2.47, 10.41], [5.68, 10.21, 10.39], [5.63, 10.72, 7.47], [7.09, 8.44, 4.72]]}}, "density": {"method": "The volume that VASP's r²SCAN+rVV10 gave after the learned potential's quench.", "known_error": "It was 4% from the measured density (root mean square) in 45 oxide glasses and dense films.", "g_per_cm3": 8.93}, "thermal_conductivity": {"method": "Calculated by the harmonic theory of Allen and Feldman, in r²SCAN+rVV10 without spin, by our plane-wave PAW DFT code. That relaxed the cell's atoms again at its volume, to 0.003 eV/Å, and found its force constants by perturbation theory, at 500 eV and Γ. They were interpolated to 4×4×4 wavevectors, with the long-ranged forces of the Born charges. A mode's diffusivity sums its couplings to the others by the heat flux, and we gave that sum's delta function a Gaussian's standard deviation of 1.1 meV, which is four spacings of the lower half of the modes. The modes have Bose–Einstein statistics, and the structure is frozen at every temperature. Anharmonicity, the long free paths of sound waves, any electrons' heat and a film's interfaces are left out.", "known_error": "It usually reads low, and it failed its check on films. For about 55 bulk oxide glasses at room temperature, it gave a median 0.8 of the measured value, and 0.65 to 1.1 for eight in ten. About a quarter of those were measured as diffusivities, which we multiplied by our own heat capacities. For 19 oxide and nitride films the median was 0.8 too, but that range was 0.5 to 1.6, and it predicted the changes between one laboratory's films no better than assuming none. In–Zn and In–Ga–Zn oxides read 0.45 to 0.75, and no oxide of Hf or Zr could be checked. Other temperatures are nearly unchecked, and the cold values can be much lower still, as Si₃N₄'s was at 100 K.", "at_300_k_w_per_m_k": 0.879, "along_x_y_and_z_at_300_k_w_per_m_k": [0.896, 0.88, 0.862], "by_temperature_w_per_m_k": {"100 K": 0.424, "150 K": 0.592, "200 K": 0.72, "250 K": 0.813, "300 K": 0.879, "400 K": 0.962, "500 K": 1.01, "600 K": 1.03}}, "dielectric_response": {"method": "Perturbation theory in r²SCAN+rVV10 by our DFT code, on a shifted 2×2×2 mesh, with the ions' part from the harmonic modes at Γ. One soft mode can dominate that part in a cell.", "known_error": "These weren't themselves checked against measurements. In 356 oxide cells both constants were a median 2% above those of a method in VASP, whose static constant erred by about 25% against measured oxides. That one was 1.6 to 1.8 times too high for five of nine films with much La or Zr, and only 0.4 to 0.6 of the four highest measured constants, those of Nb₂O₅, SrTa₂O₆, LaLuO₃ and a bismuth borate.", "electronic_dielectric_constant": 4.54, "static_dielectric_constant": 21.9, "mean_born_charges_e": {"Hf": 5.1, "O": -2.52, "Zr": 4.83}}, "run_times": ["r²SCAN+rVV10 relaxation, perturbation theory with a field and Allen–Feldman sums in our DFT code (102 atoms): 802 s on 16 vCPUs (AMD EPYC)."]}